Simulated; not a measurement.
{"formula": "Rb2Cu2Si8O19", "space_group": "P2_1/m", "property": "magnetic ground state among collinear orders", "method": {"name": "r²SCAN", "program": "dft", "known_error": "On insulators without a U in our tests, it told rightly whether a magnet has a net moment or is an antiferromagnet in 124 of 135, missed measured ordered moments by 0.4 μB on average, and gave an order to 9 of 22 that really have none. Its competing phases and elements may have used any of our builds. Put on one zero, their energies agreed within 0.13 meV per atom in nine of ten, but about one magnetic run in fifty ended in another state."}, "notes": ["The moments are spins alone, and a site's is that within a sphere whose radius is about 0.4 of its atom's shortest bond.", "A label such as O7 counts that element's sites, in the structure's order."], "caution": "Some of these results are doubtful; see the notes after them.", "values": {"magnetic_order": "antiferromagnetic", "kind_of_order_is_decided_in_this_method": true, "net_moment_μB_per_formula_unit": 0.0, "site_moments_μB": {"Cu": [0.7, -0.7], "O7": [0.06, -0.06], "O9": [0.06, -0.06]}, "list_of_orders": [{"order": "spins opposed in all of the Cu–Cu pairs at 3.01 Å, all at 4.06 Å, none at 6.87 Å and none at 11.18 Å", "energy_meV_per_magnetic_atom": -15.0}, {"order": "spins opposed in all of the Cu–Cu pairs at 3.01 Å, all at 4.06 Å, none at 6.87 Å and all at 11.18 Å", "energy_meV_per_magnetic_atom": -15.0}, {"order": "the ground state's order (spins opposed in all of the Cu–Cu pairs at 3.01 Å, all at 4.06 Å, all at 6.87 Å and all at 11.18 Å)", "energy_meV_per_magnetic_atom": -15.0}, {"order": "spins opposed in all of the Cu–Cu pairs at 3.01 Å, all at 4.06 Å, all at 6.87 Å and none at 11.18 Å", "energy_meV_per_magnetic_atom": -15.0}, {"order": "parallel spins", "energy_meV_per_magnetic_atom": 0}]}, "structure": {"cell": {"a": 9.839, "b": 8.399, "c": 11.508, "beta": 95.43}, "sites": [["Rb", "2e", 0.0317, 0.25, 0.5607], ["Rb", "2e", 0.3991, 0.25, 0.0262], ["Cu", "4f", 0.3494, 0.0087, 0.5187], ["Si", "4f", 0.069, 0.0648, 0.8888], ["Si", "4f", 0.1555, 0.0683, 0.2849], ["Si", "4f", 0.3102, 0.5617, 0.7749], ["Si", "4f", 0.4223, 0.565, 0.2599], ["O", "2a", 0, 0, 0], ["O", "2e", 0.1098, 0.25, 0.9097], ["O", "2e", 0.1029, 0.25, 0.2591], ["O", "2e", 0.6194, 0.25, 0.7597], ["O", "2e", 0.6529, 0.25, 0.2209], ["O", "4f", 0.0345, 0.5485, 0.2271], ["O", "4f", 0.1849, 0.025, 0.4189], ["O", "4f", 0.2105, 0.5288, 0.8783], ["O", "4f", 0.2506, 0.0071, 0.6527], ["O", "4f", 0.2903, 0.0421, 0.2123], ["O", "4f", 0.4566, 0.0243, 0.8237], ["O", "4f", 0.47, 0.5207, 0.3938]], "relaxed_in": "r²SCAN", "starting_structure": "a measured one from the Crystallography Open Database"}, "ground_state": {"method": "r²SCAN", "program": "dft", "energy_above_hull_meV_per_atom": 1}, "notes_on_the_results": {"notes": ["By their coarse meshes of k-points, the list's energies can be several meV off.", "Spins are opposed in all of the Cu–Cu pairs at 3.04 Å and in all at 4.05 Å. The spins form alternating (1 1 −2) layers, 2.1 to 2.3 Å apart.", "This is the lowest state found from 20 collinear starts. The list's distances and energies, per Cu, are from rougher runs with fewer k-points, on the structure relaxed from parallel spins. With the two compared states relaxed and with the full k-points, this state lies 16.8 meV per Cu below parallel spins. The list leaves out further states, from −14.9 up.", "Without a U, the gap in r²SCAN of a compound with moments on an open d shell can be several times too narrow."]}}